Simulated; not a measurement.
{"formula": "C6H5O3PSn", "space_group": "Cc", "property": "relaxed structure and formation energy", "method": {"name": "r²SCAN+rVV10", "program": "dft", "known_error": "On molecular and organic crystals with hydrogen in our tests, none with a Hubbard U, it put 14 formation energies 0.1 eV per atom below their measured enthalpies, and made volumes 5% too small, on average. Its competing phases and elements may have used one too. Put on one zero, their energies agreed within 0.13 meV per atom in nine of ten, but about one magnetic run in fifty ended in another state."}, "notes": ["The values with spin–orbit coupling rest on a further run, with no atom moved. All the others leave it out.", "The hull is built from a list of measured and predicted phases of these elements, in the same method. Most of those were relaxed by a learned potential and then loosely by DFT, which in a few left the potential's cell as it was.", "The formation energy leaves out zero-point energy, which matters with so much hydrogen.", "An organic compound can lie far above the hull and still keep, since its bonds change only over high barriers.", "The groups are judged by their atoms' distances, and leave out bonds to metals.", "A label such as H1 counts that element's sites, in the structure's order.", "Our list of phases has no other structure of this formula, so none was compared.", "The gap in r²SCAN+rVV10 is typically 20 to 30% too narrow, by our tests."], "caution": "Some of these results are doubtful; see the notes after them.", "structure": {"cell": {"a": 4.873, "b": 23.131, "c": 6.821, "beta": 107.19}, "sites": [["Sn", "4a", 0, 0.0594, 0], ["H", "4a", -0.1525, 0.2487, 0.6152], ["H", "4a", 0.1969, 0.4138, 0.8509], ["H", "4a", 0.163, 0.3329, 0.6089], ["H", "4a", 0.1314, 0.1757, 0.6238], ["H", "4a", 0.0923, 0.2568, 0.3762], ["C", "4a", -0.1275, 0.2833, 0.7262], ["C", "4a", 0.065, 0.3763, 0.8572], ["C", "4a", 0.0456, 0.3307, 0.721], ["C", "4a", 0.2475, 0.1745, 0.5107], ["C", "4a", 0.2268, 0.2196, 0.3731], ["C", "4a", 0.4119, 0.1257, 0.5011], ["P", "4a", 0.3857, 0.0628, 0.6486], ["O", "4a", 0.1711, 0.0235, 0.497], ["O", "4a", 0.1808, 0.4669, 0.2241], ["O", "4a", 0.2795, 0.084, 0.8256]], "relaxed_in": "r²SCAN+rVV10", "before_relaxation": {"source": "a measured one from the Crystallography Open Database", "space_group": "Cc", "cell": {"a": 4.815, "b": 24.66, "c": 6.911, "beta": 106.42}, "sites": [["Sn", "4a", 0, 0.0531, 0], ["H", "4a", 0.0067, 0.2579, 0.7233], ["H", "4a", 0.1507, 0.4188, 0.8513], ["H", "4a", 0.1837, 0.343, 0.6543], ["H", "4a", 0.2117, 0.167, 0.6413], ["H", "4a", 0.3117, 0.248, 0.4833], ["C", "4a", 0.0013, 0.289, 0.8019], ["C", "4a", 0.0824, 0.3839, 0.8707], ["C", "4a", 0.1076, 0.3373, 0.7619], ["C", "4a", 0.3444, 0.1686, 0.5643], ["C", "4a", 0.3687, 0.2136, 0.4571], ["C", "4a", 0.4468, 0.1193, 0.5226], ["P", "4a", 0.3911, 0.0592, 0.6522], ["O", "4a", 0.1803, 0.0242, 0.4969], ["O", "4a", 0.1812, 0.4709, 0.2311], ["O", "4a", 0.2742, 0.078, 0.8236]]}}, "values": {"formation_energy_eV_per_atom": -0.607, "energy_above_hull_meV_per_atom": 118, "cohesive_energy_eV_per_atom": 5.2, "band_gap_eV": 3.82, "gap_is_direct": false, "least_direct_gap_eV": 3.84, "density_g_per_cm3": 2.49, "volume_Å3_per_atom": 11.48, "magnetic_order": "none", "formation_energy_with_spin_orbit_eV_per_atom": -0.605, "band_gap_with_spin_orbit_eV": 3.81, "least_direct_gap_with_spin_orbit_eV": 3.83, "covalent_groups_of_non_metals_per_formula_unit": {"C6H5O3P": 1}, "dimensions_of_bonding": 2, "is_polar": true, "nearest_neighbours_Å": {"H–C": 1.08, "C–C": 1.39, "P–O": 1.53, "Sn–O": 2.09}, "neighbours": {"Sn": "3 O (1 at 2.09, 1 at 2.13 and 1 at 2.14 Å) [SnO₃ trigonal pyramid]", "H1, H2, H3, H4 and H5": "1 C at 1.08 to 1.09 Å", "C1, C2, C3, C4 and C5": "1 H at 1.08 to 1.09 Å and 2 C at 1.39 to 1.40 Å (C–C–C 120°)", "C6": "2 C at 1.40 Å (120° apart) and 1 P at 1.79 Å", "P": "3 O (2 at 1.53 and 1 at 1.54 Å) and 1 C at 1.79 Å", "O1, O2 and O3": "1 P at 1.53 to 1.54 Å and 1 Sn at 2.09 to 2.14 Å (P–O–Sn 122 to 141°)"}, "lowest_mixture_of_other_formulas": [{"formula": "SnH3CPO3", "space_group": "P2_1/c", "share_of_atoms": 0.562, "formation_energy_eV_per_atom": -1.217}, {"formula": "C", "share_of_atoms": 0.281}, {"formula": "CH4", "space_group": "I-43m", "share_of_atoms": 0.156, "formation_energy_eV_per_atom": -0.258, "structure_is_from": "the Materials Project"}], "energy_above_that_mixture_meV_per_atom": 118}, "measured": ["Measured at an unlisted temperature: a = 4.815 Å, b = 24.660 Å, c = 6.911 Å and β = 106.42° (Lansky et al., Acta Crystallographica C, 2001; COD 2012177). The relaxed volume is 6.7% smaller. In the measured cell, the relaxed fractional coordinates put the farthest atom 0.82 Å from its measured place.", "Measured: volume 12.30 Å³/atom (293 K, diffraction)."], "notes_on_the_results": {"notes": ["DFT reaches this structure both by itself and after a learned potential has taken the relaxation's first steps. No distortion of lower symmetry was looked for, except any that an order of spins or orbitals brings, so the crystal may be unstable against one.", "The crystal's relaxation moved far from the starting structure.", "Its volume ends 7% smaller and its cell's b ends 6% shorter than in the measured structure from which it began. The calculation leaves out thermal and zero-point expansion.", "Through its 3 O, Sn shares corners with 3 P. Through its 1 C and 3 O, P shares corners with 3 Sn.", "The strongest bonds, judged by their lengths, form layers, and the shortest contact between those is H–H at 2.17 Å. Between atoms other than H it is C–C at 3.66 Å.", "The formation energy is relative to grey Sn, H₂ molecules, graphite, black P (measured enthalpies usually start from red P or else from white P, which lies higher) and O₂ molecules.", "No moments survive from a start with parallel spins.", "The band gap is indirect, from a point near k = (0.07, 0.22, 0.33) to a point near k = (0, 0, 0.44). At their nearest, the two edges' k-points lie 0.14 Å⁻¹ apart. The least direct gap lies at a point near k = (0.03, 0, 0.4). Here k is in the reciprocal axes of the conventional cell."]}, "run_times": {"relaxation_and_ground_state": ["The learned potential PET-MAD, first guess at the structure, which DFT may not use (32 atoms): 28 s on 4 vCPUs (AMD EPYC).", "r²SCAN+rVV10 single point, 2 runs (32 atoms, 30 k-points, spin-polarised): 14 to 26 s each on 16 vCPUs (AMD EPYC).", "r²SCAN+rVV10 single point (32 atoms, 15 k-points): 14 s on 4 vCPUs (AMD EPYC).", "r²SCAN+rVV10 relaxation, 5 runs (32 atoms): from 9 s (15 k-points, 2 steps) to 36 s (30 k-points, 12 steps) on 16 vCPUs (AMD EPYC), summing to 1.8 min.", "r²SCAN+rVV10 single point with band energies, 3 runs (32 atoms, 30 k-points): from 16 s (bands at 32 k-points) to 24 s (bands at 88 k-points) on 16 vCPUs (AMD EPYC), summing to 58 s.", "r²SCAN+rVV10+SOC single point with band energies (32 atoms, 15 k-points, bands at 14 k-points): 23 s on 16 vCPUs (AMD EPYC).", "Together these used 63 vCPU-minutes."]}}